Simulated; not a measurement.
{"formula": "Hf2TeSe3", "space_group": "P-3m1", "property": "refractive index and optical absorption", "method": {"name": "r²SCAN+rVV10 by independent particles, moved to HSE06's gap, without excitons, local fields, phonons or spin–orbit coupling", "program": "dft", "known_error": "In our tests on 54 crystals with direct gaps over 1.2 eV, it missed the refractive index measured below the gap by 3% on average, while Abbe numbers were about a quarter too high, and absorption near the edge was often only half the measured."}, "notes": ["Local fields would lower the index and the absorption most for light polarised perpendicular to its layers. In our tests on four layered semiconductors, that index less the one within the layers was 0.2 to 0.6 too high, so a large birefringence may be half the real one, and a small one many times too small or of the wrong sign. If p, d or f levels of Te form a band edge, spin–orbit coupling mixes them, which can brighten a weak or forbidden transition, though not one that parity forbids, and can shrink the spread between polarisations.", "The remaining notes are on the crystal's structure and ground state.", "With spin–orbit coupling a gap in r²SCAN+rVV10 is usually too narrow, so it needn't be nearer the real one than the gap without."], "caution": "Some of these results are doubtful; see the notes after them.", "structure": {"cell": {"a": 7.606, "c": 6.437}, "sites": [["Hf", "1a", 0, 0, 0], ["Hf", "3e", 0.5, 0, 0], ["Te", "2d", "1/3", "2/3", 0.2861], ["Se", "6i", 0.1668, 0.8332, 0.7625]], "relaxed_in": "r²SCAN+rVV10", "starting_structure": "a calculated one from the Alexandria database"}, "values": {"refractive_index_at_long_wavelengths": 3.41, "electronic_permittivity": 11.6, "refractive_index_at_589_nm": 4.11, "refractive_index_at_589_nm_by_polarisation": {"across c": 4.49, "along c": 3.23}, "birefringence_at_long_wavelengths": 0.694, "birefringence_at_589_nm": 1.254, "abbe_number": null, "onset_of_direct_absorption_at_1_per_μm_eV": 0.73, "onset_above_band_gap_eV": 0.21, "onset_of_direct_absorption_at_10_per_μm_eV": 1.77, "direct_absorption_at_589_nm_per_μm": 35, "efficiency_of_an_ideal_solar_cell_0.5_μm_thick_by_direct_absorption_percent": 13.9}, "ground_state": {"method": "r²SCAN+rVV10", "program": "dft", "energy_above_hull_meV_per_atom": 11, "magnetic_order": "none"}, "notes_on_the_results": {"notes": ["Every transition is moved up by 0.31 eV, which makes the least direct gap 0.65 eV, as in HSE06. The band gap in HSE06 is 0.53 eV, and without phonons nothing is absorbed between the two.", "The transition across r²SCAN+rVV10's least direct gap, at A, is weak: its Kane energy 2|p|²/m is 0.49 eV, as a mean over polarisations (0.74 across c and 0.00 along c). That is summed over the 2 transitions within about 0.03 eV of the lowest. The first transition at that point whose mean Kane energy is 1 eV or more lies 1.15 eV higher.", "Some polarisation reaches 1 per μm at 0.70 eV, and at 1.10 eV all of them do, a spread of 0.40 eV. By axis, it is first reached at 0.70 eV across c and 1.10 eV along c.", "Up to 8 eV, the mean ε₂, smoothed by 0.1 eV, has peaks of 2.0 at 1.0 eV, 15 at 2.3 eV and 10 at 5.4 eV.", "Light of 589 nm lies above the direct gap, so the index there is the real part of a complex one, which we haven't tested and which can change fast with the wavelength. The mean index doesn't rise from 656 nm to 486, where it is 4.48 and 3.18, so it has no Abbe number.", "Sunlight (AM1.5G) offers 65.9 mA/cm² above the band gap of 0.53 eV, of which a film 500 nm thick on a mirror, with no reflection at its front, absorbs 57.1 by direct transitions. With only the radiative loss of a perfect absorber with that gap, a film's efficiency would be 13.9%.", "Spin–orbit coupling, which is left out, narrows the least direct gap by 0.26 eV, and may move the onsets by as much. A solar cell's efficiency could be far from this one.", "The onsets share the error of HSE06's gap. In our tests on 27 semiconductors to which it gave under 1 eV, HSE06 missed the measured gap by 0.2 eV on average.", "The remaining notes are on the crystal's structure and ground state.", "In r²SCAN+rVV10, a gap as narrow as this crystal's is often half the real one, or less."]}, "run_times": {"this_property": ["HSE06 single point with band energies, 2 runs (12 atoms, 60 k-points): 30 s (bands at 1 k-point) and 39 s (bands at 3 k-points) on 16 vCPUs (AMD EPYC).", "r²SCAN+rVV10 single point with independent-particle optics (12 atoms, 150 k-points, 195 bands, k·p interpolation between the k-points): 2.6 min on 4 vCPUs (Intel Xeon).", "r²SCAN+rVV10 single point with independent-particle optics (12 atoms, 150 k-points, 1 k-point for the optics, 36 empty bands): 93 s on 4 vCPUs (Intel Xeon).", "Together these used 35 vCPU-minutes."]}}